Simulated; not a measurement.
{"formula": "CsTiCl3", "space_group": "C2/m", "property": "refractive index and optical absorption", "method": {"name": "r²SCAN+U+rVV10 by independent particles, moved to HSE06's gap, without excitons, local fields, phonons or spin–orbit coupling", "program": "dft", "known_error": "We have no test on magnets, and in our tests on 54 other crystals with direct gaps over 1.2 eV, it missed the refractive index measured below the gap by 3% on average."}, "notes": ["In a magnet one shift for all transitions is crude, and those within an ion's own shell, which colour many such crystals, are missing.", "HSE06 can hold up moments and open a false gap in a compound that is really a metal, as many with one d electron or a mixed valence are.", "The onsets share the error of HSE06's gap. In our tests on 44 magnetic insulators of 3d metals, HSE06 missed the measured gap, mostly an edge of absorption, by 0.7 eV on average, and was usually too wide.", "The remaining notes are on the crystal's structure and ground state.", "In our tests on five chlorides and bromides, the gap in r²SCAN with a U was up to 1.5 eV too narrow.", "r²SCAN+U+rVV10 can choose the wrong magnetic order, or give one to a crystal that really has none.", "With a U, an order of the d orbitals can distort a crystal far more than it really does."], "caution": "Some of these results are doubtful; see the notes after them.", "values": {"refractive_index_at_long_wavelengths": 1.79, "electronic_permittivity": 3.2, "refractive_index_at_589_nm": 1.84, "refractive_index_at_589_nm_by_polarisation": {"along a": 1.78, "along b": 1.79, "along c": 1.94}, "birefringence_at_long_wavelengths": 0.107, "birefringence_at_589_nm": 0.165, "abbe_number": null, "onset_of_direct_absorption_at_1_per_μm_eV": 2.87, "onset_above_band_gap_eV": 0.39, "onset_of_direct_absorption_at_10_per_μm_eV": 3.13, "direct_absorption_at_589_nm_per_μm": 0, "efficiency_of_an_ideal_solar_cell_0.5_μm_thick_by_direct_absorption_percent": 4.6}, "structure": {"cell": {"a": 12.568, "b": 7.193, "c": 12.31, "beta": 90.12}, "sites": [["Cs", "4i", 0.333, 0, 0.1226], ["Cs", "4i", 0.3334, 0, 0.6267], ["Ti", "2a", 0, 0, 0], ["Ti", "2c", 0, 0, 0.5], ["Ti", "4i", 0.0004, 0, 0.2523], ["Cl", "4i", 0.1614, 0, 0.8741], ["Cl", "4i", 0.1628, 0, 0.3766], ["Cl", "8j", 0.0802, 0.2442, 0.1276], ["Cl", "8j", 0.0802, 0.2445, 0.6245]], "relaxed_in": "r²SCAN+U+rVV10 (U = 1.4 eV on Ti)", "starting_structure": "a calculated one from the Materials Project"}, "ground_state": {"method": "r²SCAN+U+rVV10", "program": "dft", "energy_above_hull_meV_per_atom": 0, "magnetic_order": "antiferromagnetic"}, "notes_on_the_results": {"notes": ["Every transition is moved up by 0.65 eV, which makes the least direct gap 2.52 eV, as in HSE06. The band gap in HSE06 is 2.48 eV, and without phonons nothing is absorbed between the two.", "The transition across r²SCAN+U+rVV10's least direct gap is forbidden or nearly so: its Kane energy 2|p|²/m is under 0.01 eV. No transition at that point up to 3.0 eV higher has a mean Kane energy of 1 eV.", "Direct absorption that is under 1 per μm, but can still matter in a thick piece, begins at the least direct gap of 2.52 eV.", "Some polarisation reaches 1 per μm at 2.85 eV, but from 3.73 to 3.93 eV none does, and only at 4.40 eV do they all. The first polarisation lies at 5° from c and the last at 13° from b, 89° apart. In between, the strongest absorption falls back to 0.32 per μm, at 3.86 eV.", "Up to 10 eV, the mean ε₂, smoothed, has peaks of 1.1 at 3.2 eV, 0.58 at 4.8 eV and 4.6 at 9.4 eV.", "The mean index rises by 0.0556 from 656 to 486 nm, for an Abbe number of 15.1, which doesn't count, since the crystal absorbs at or near those wavelengths.", "Sunlight (AM1.5G) offers 6.4 mA/cm² above the band gap of 2.48 eV, of which a film 500 nm thick on a mirror, with no reflection at its front, absorbs 2.3. With only the radiative loss of a perfect absorber with that gap, a film's efficiency would be 4.6%.", "A weaker band lies below the main absorption, and the onset at 1 per μm may be either's.", "The remaining notes are on the crystal's structure and ground state.", "The crystal's relaxation began in space group P6_3/mmc with 10 atoms in the primitive cell, and didn't keep that symmetry."]}, "run_times": {"this_property": ["HSE06 single point with band energies (40 atoms, 6 k-points, bands at 7 k-points, spin-polarised): 3.5 min on 32 vCPUs (AMD EPYC).", "r²SCAN+U+rVV10 single point with independent-particle optics (40 atoms, 54 k-points, 237 empty bands, spin-polarised): 98 min on 32 vCPUs (AMD EPYC).", "r²SCAN+U+rVV10 single point with independent-particle optics (40 atoms, 54 k-points, 1 k-point for the optics, 112 empty bands, spin-polarised): 6.0 min on 16 vCPUs (AMD EPYC).", "Together these used 56 vCPU-hours."]}}